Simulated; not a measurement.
{"formula": "CaBi2ZrO6", "space_group": "R3", "property": "Seebeck coefficient against doping and temperature", "of": {"carriers": "holes"}, "method": {"name": "Boltzmann equation at a constant relaxation time, on HSE06's bands with spin–orbit coupling, as our own script fitted them to its levels and r²SCAN's", "program": "The DFT code and BoltzTraP2 26.3.1", "known_error": "In our only tests with gaps over 1 eV in r²SCAN, on three oxides and TiCoSb, whose gaps reach 2.2 eV, it fell short of all 14 measured coefficients, typically by a third."}, "notes": ["BoltzTraP2 interpolated the bands from 195 k-points that symmetry leaves distinct, and misses further points near the edges by about 1 meV.", "Each mass is that of one parabolic band with as many holes and the same conductivity or Seebeck coefficient.", "The values without an axis are for grains of all orientations side by side.", "While one sign of carrier conducts, the coefficient depends on how the relaxation time changes with energy, and not on its length. The second set of values has scattering in proportion to the density of states, which in doped crystals missed measurements by more, nearly always falling short, and sometimes had the wrong sign.", "Doping only moves the Fermi level in the static crystal's bands, which is crude at 10²¹ per cm³. Phonon drag and polarons are left out, and whether the crystal can be so doped or so heated isn't calculated.", "The remaining notes are on the crystal's structure and ground state.", "With spin–orbit coupling a gap in r²SCAN is usually too narrow, so it needn't be nearer the real one than the gap without."], "caution": "Some of these results are doubtful; see the notes after them.", "values": {"net_doping_per_cm3": [1e+18, 1e+19, 1e+20, 1e+21], "seebeck_coefficient_microvolt_per_K": {"300 K": [743, 544, 347, 155], "600 K": [800, 602, 403, 205], "900 K": [837, 638, 440, 242]}, "seebeck_coefficient_with_scattering_by_density_of_states_microvolt_per_K": {"300 K": [687, 489, 292, 106], "600 K": [811, 613, 416, 231], "900 K": [889, 691, 493, 303]}, "seebeck_coefficient_by_axis_microvolt_per_K": {"a": {"300 K": [744, 546, 348, 157], "600 K": [799, 601, 403, 203], "900 K": [833, 634, 436, 237]}, "c": {"300 K": [740, 542, 344, 153], "600 K": [802, 603, 405, 207], "900 K": [843, 644, 446, 249]}}, "conductivity_over_relaxation_time_1e18_per_ohm_m_s": {"300 K": [0.0048, 0.048, 0.47, 4.0], "600 K": [0.0026, 0.026, 0.25, 2.3], "900 K": [0.0018, 0.018, 0.18, 1.7]}, "conductivity_over_relaxation_time_by_axis_1e18_per_ohm_m_s": {"a": {"300 K": [0.0043, 0.043, 0.42, 3.6], "600 K": [0.0023, 0.023, 0.23, 2.0], "900 K": [0.0016, 0.016, 0.16, 1.5]}, "c": {"300 K": [0.0059, 0.059, 0.58, 4.9], "600 K": [0.0031, 0.031, 0.31, 2.8], "900 K": [0.0023, 0.023, 0.22, 2.1]}}, "fermi_level_below_the_valence_band_top_eV": {"300 K": [-0.17, -0.11, -0.05, 0.02], "600 K": [-0.4, -0.28, -0.16, -0.04], "900 K": [-0.64, -0.46, -0.29, -0.1]}, "conductivity_mass_in_electron_masses": {"300 K": [5.8, 5.8, 5.9, 7.0], "600 K": [11, 11, 11, 12], "900 K": [15, 15, 16, 17]}, "seebeck_mass_in_electron_masses": {"300 K": [6.9, 6.9, 6.9, 6.4], "600 K": [5.4, 5.4, 5.3, 5.0], "900 K": [4.8, 4.8, 4.7, 4.6]}, "highest_power_factor_over_relaxation_time_1e10_W_per_m_K2_s": {"300 K": 10, "600 K": 9.6, "900 K": 9.9}, "doping_at_that_power_factor_per_cm3": {"300 K": 7e+20, "600 K": 1e+21, "900 K": 1e+21}, "seebeck_coefficient_at_that_power_factor_microvolt_per_K": {"300 K": 186, "600 K": 205, "900 K": 242}, "gap_of_these_bands_eV": 3.71}, "structure": {"cell": {"a": 5.932, "c": 14.879}, "sites": [["Ca", "3a", 0, 0, 0], ["Bi", "3a", 0, 0, 0.2172], ["Bi", "3a", 0, 0, 0.714], ["Zr", "3a", 0, 0, 0.5042], ["O", "9b", 0.0148, 0.4199, 0.7804], ["O", "9b", 0.0271, 0.7503, 0.6087]], "relaxed_in": "r²SCAN", "starting_structure": "a calculated one from the Alexandria database"}, "ground_state": {"method": "r²SCAN", "program": "dft", "energy_above_hull_meV_per_atom": 46, "magnetic_order": "none"}, "notes_on_the_results": {"notes": ["The holes are so heavy that they may hop rather than move in bands, which the calculation assumes.", "The bands are r²SCAN's, corrected by a fit to HSE06's own levels at 49 k-points. Near the edges the fit misses a point that is left out of it by about 3 meV, on average.", "The bands have a gap of 3.71 eV, against a gap of 3.05 eV in r²SCAN with spin–orbit coupling.", "Within 0.3 eV of their top, the valence bands have maxima at a point near k = (0.35, −0.03, 1.46) (one valley, in one spin–orbit branch), at a point near k = (0.35, −0.06, 1.49) (one valley, in one spin–orbit branch, 0.04 eV lower) and at the zone-boundary point k = (0, 0, 1.5) (one valley, 0.16 eV lower). Here k is in the reciprocal axes of the conventional cell. Valleys with a barrier of under 15 meV between them count as one. Where the coupling parts the spins, a valley that is named for a point may lie beside it.", "The highest power factor is sought among the dopings of 10¹⁷ to 10²¹ per cm³ that give the coefficient the carriers' own sign, and leave the Fermi level within 0.5 eV of the gap. At 600 and 900 K it is still rising at one of those limits.", "The remaining notes are on the crystal's structure and ground state.", "Without spin–orbit coupling, a wide gap in r²SCAN of an oxide of Bi is typically within about 10% of the measured edge of absorption."]}, "run_times": {"this_property": ["r²SCAN+SOC single point with band energies, 5 runs (10 atoms, 4×4×4 k-mesh): from 12 s (bands at 7 k-points) to 36 s (bands at 91 k-points) on 16 vCPUs (Intel Xeon), summing to 1.9 min.", "Gaussian-process model of a hybrid's correction to the bands, 3 runs: 2 s each on 4 vCPUs (AMD EPYC), summing to 6 s.", "HSE06+SOC single point with band energies, 2 runs (10 atoms, 3×3×3 k-mesh, light settings): 75 s (bands at 19 k-points) and 3.6 min (bands at 24 k-points) on 16 vCPUs (AMD EPYC).", "BoltzTraP2, band interpolation and Boltzmann transport (10 atoms, 10 bands, 195 irreducible k-points): 7 s on 4 vCPUs (AMD EPYC).", "BoltzTraP2, band interpolation and search for valleys (10 atoms, 10 bands, 195 irreducible k-points): 6 s on 4 vCPUs (AMD EPYC).", "Together these used 1.8 vCPU-hours."]}}